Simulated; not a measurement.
{"film": "porous organosilicate glass (SiCOH) with two methyl groups to three Si", "gas": "O₂", "method": "Plane-wave PAW DFT in VASP 6.6.1, at Γ, in fixed periodic cells with one neutral molecule or atom of the gas. The learned potential PET-MAD-S 1.6, with D3, proposed the sites and paths, and chose the optimiser's steps. It knows no spin, so it was shown N₂ in place of O₂. The search can therefore miss places where O₂ takes an electron from the film or reacts with it. Any structure here was then relaxed on r²SCAN+rVV10's own forces, with a cutoff of 400 eV and VASP's standard PAW datasets for most non-metals. Those settings also gave the vibrations, and leave multiple bonds such as N₂'s about 1% too long. Energies are single points at those structures, with more accurate datasets and a cutoff of 600 eV, in r²SCAN+rVV10, rev-vdW-DF2, PBE0-D3(BJ) and r²SCAN. The last lacks long-range dispersion, and any of them may prefer another site or path than the first's. O₂ is held in its triplet. Energies have no zero-point or thermal term, unless they say so.", "cells": "The film is modelled by 5 periodic cells, with no surface, which were chosen from 12 for a low energy and a wide gap. Each was built from chosen groups, with no dangling bond, by Wooten, Winer and Weaire's bond switching on our own rough springs, at a chosen 1.12 g/cm³ and around a pore about 1 nm wide, so its chemistry is assumed, and a deposited film has more defects. The learned potential PET-MAD-S 1.6 then relaxed each, with or without a brief anneal, and kept whichever of 50 or more local disturbances lowered it, and r²SCAN+rVV10 relaxed it to zero stress. This case tried 5 of them, with their atoms relaxed again in VASP.", "check_against_measurements": "This case has no verdict of its own. r²SCAN+rVV10's medians, with zero-point energy, were compared with measurements by marks that were set beforehand. For He, Ne, H₂, O₂, Ar and N₂ in plain, melt-quenched amorphous SiO₂ they're 0.07 eV from silica glass's heats of solution on average, and five bind too strongly. That passes the mark of 0.1 eV, but is 64% of their mean size, so it shows little more than that they're small. SiO₂ of ordinary density that was built by bond switching does the same.", "known_errors": "These are in r²SCAN+rVV10, with percentages of the values' mean size. A case's cells scatter by 0.12 eV (33%) on average, as a standard deviation, so a median of five is itself rough. In cells of 22 films, nearly all of light elements, eight k-points, relaxing at the final settings, or single points in a second code (our DFT code) each moved the value by at most 0.006 eV (under 2%) on average, as did eight copies of the cell with one molecule, in the learned potential. A harder search from another seed found a site more than 0.05 eV lower in 1 of 30 cells, by 0.38 eV (57% of that one).", "film_alone": {"atoms_in_a_cell": {"Si": 27, "C": 18, "O": 45, "H": 54}, "density_g_per_cm3": 1.32, "median_gap_at_Γ_eV": {"r²SCAN+rVV10": 6.24, "rev-vdW-DF2": 5.26, "PBE0-D3(BJ)": 7.77, "r²SCAN": 6.38}}, "definitions": "A cell's energy of solution is that of moving one molecule or atom from the vacuum to the lowest site found in that cell, and is negative where it binds. The gas has to stay whole, with no new covalent bond, though it may bind to a metal's ion, and H₂O, NH₃, HF and H₂ to any cation. The potential relaxed it from dozens of starts in each cell, and r²SCAN+rVV10 from the lowest few of those. A real film also has rare sites that cells so small lack, which could hold the first of a gas more tightly. The gas's vibrations are harmonic, with the film held. One whose force constant is negative or under 0.05 eV/Å² is listed as soft, and is raised to that wherever it's used. The film's strain energy is that of its atoms as they stand, with the gas taken away, minus the relaxed film's. Two of the film's atoms count as bonded up to 0.33 Å beyond their covalent radii's sum, but not a metal to a metal, Si or Ge, nor two cations that only share an edge. A bond is listed as broken or made only if their distance also changes by more than 0.5 Å.", "cells_with_a_value": 5, "free_gas_in_r²SCAN+rVV10": {"bonds_Å": [1.224], "wavenumbers_per_cm": [1640]}, "median_energy_of_solution_eV": {"r²SCAN+rVV10": -0.22, "rev-vdW-DF2": -0.19, "PBE0-D3(BJ)": -0.16, "r²SCAN": -0.07}, "methods_with_dispersion_agree": {"on_the_sign": true, "spread_eV": 0.06, "as_a_percent_of_r²SCAN+rVV10's": 27}, "r²SCAN+rVV10's_median_with_the_gas's_zero-point_energy_eV": -0.2, "by_cell": {"cell 1": {"energy_above_the_free_gas_eV": {"r²SCAN+rVV10": -0.24, "rev-vdW-DF2": -0.19, "PBE0-D3(BJ)": -0.16, "r²SCAN": -0.07}, "r²SCAN+rVV10": {"zero-point_energy_above_the_free_gas's_eV": 0.02, "gas's_wavenumbers_per_cm": [40, 40, 70, 80, 100, 1630], "gas's_bonds_Å": [1.225], "nearest_contacts_Å": "O···H 2.70, O···H 2.86, O···O 3.07, O···O 3.08, O···O 3.19, O···O 3.19", "gas's_Bader_charge": -0.02, "gas's_share_of_its_free_spin": 0.99, "from_its_centre_to_the_untouched_film's_nearest_atom_Å": 2.64, "film's_largest_move_Å": "H 0.16", "film's_strain_energy_eV": 0.01, "film's_bonds_changed": "none", "gas's_atoms_from_its_centre_Å": "O 0.33 0.12 -0.50; O -0.33 -0.12 0.50", "film's_atoms_within_4_Å_of_that_centre": "H -1.14 2.44 0.24; H -2.24 0.46 -1.70; O 1.48 -2.74 0.44; O 2.59 -0.73 1.64; O 2.34 1.85 1.05; O -0.10 -1.15 -3.27; H -1.54 -3.19 -0.14; Si 2.71 0.77 2.21; C -2.06 3.02 0.16; C -2.43 0.39 -2.77; Si 2.91 -2.13 0.89; O 2.44 -1.12 -2.58; O 0.11 1.47 -3.46; O 1.56 0.93 3.35; Si -0.87 0.20 -3.72; H -2.54 2.78 -0.79; Si 1.23 -2.05 -3.11; Si 0.79 -3.82 -0.56; H -2.72 2.71 0.98; O 0.91 -3.26 -2.09"}}, "cell 2": {"energy_above_the_free_gas_eV": {"r²SCAN+rVV10": -0.23, "rev-vdW-DF2": -0.21, "PBE0-D3(BJ)": -0.18, "r²SCAN": -0.09}, "r²SCAN+rVV10": {"zero-point_energy_above_the_free_gas's_eV": 0.02, "gas's_wavenumbers_per_cm": [40, 40, 50, 60, 80, 1640], "gas's_bonds_Å": [1.223], "nearest_contacts_Å": "O···H 2.83, O···H 2.85, O···H 2.94, O···O 3.16, O···O 3.29, O···O 3.33", "gas's_Bader_charge": -0.01, "gas's_share_of_its_free_spin": 0.99, "from_its_centre_to_the_untouched_film's_nearest_atom_Å": 3.1, "film's_largest_move_Å": "H 0.07", "film's_strain_energy_eV": 0.0, "film's_bonds_changed": "none", "gas's_atoms_from_its_centre_Å": "O -0.08 -0.22 -0.56; O 0.08 0.22 0.56", "film's_atoms_within_4_Å_of_that_centre": "O -1.75 2.44 -0.84; O 3.21 -0.22 -0.40; H 1.45 -0.42 -2.94; H 0.39 -0.37 3.33; H -1.55 1.64 2.57; O -3.42 0.44 -0.90; O 0.08 3.55 0.68; O 3.04 0.58 2.09; Si -3.04 1.84 -1.63; Si 3.80 0.82 0.68; Si -1.01 3.82 -0.48; O 1.41 2.55 2.72"}}, "cell 3": {"energy_above_the_free_gas_eV": {"r²SCAN+rVV10": -0.21, "rev-vdW-DF2": -0.16, "PBE0-D3(BJ)": -0.14, "r²SCAN": -0.05}, "r²SCAN+rVV10": {"zero-point_energy_above_the_free_gas's_eV": 0.02, "gas's_wavenumbers_per_cm": ["soft", 50, 50, 70, 90, 1630], "gas's_bonds_Å": [1.225], "nearest_contacts_Å": "O···H 2.58, O···H 2.72, O···H 2.79, O···H 2.83, O···H 3.05, O···O 3.06", "gas's_Bader_charge": -0.01, "gas's_share_of_its_free_spin": 0.99, "from_its_centre_to_the_untouched_film's_nearest_atom_Å": 2.6, "film's_largest_move_Å": "H 0.21", "film's_strain_energy_eV": 0.01, "film's_bonds_changed": "none", "gas's_atoms_from_its_centre_Å": "O -0.50 -0.08 0.34; O 0.50 0.08 -0.34", "film's_atoms_within_4_Å_of_that_centre": "H 0.79 -2.45 -0.78; H 0.92 2.11 1.59; O -0.42 2.82 -1.36; H 1.34 0.86 2.77; H 2.65 -1.00 -1.63; H -2.58 -1.01 1.96; O -2.34 2.48 0.42; C 1.60 1.86 2.41; O -2.33 -2.29 -1.16; H -1.20 -1.43 2.99; C 0.34 -3.31 -1.29; H -1.00 1.72 3.01; Si -2.01 2.80 -1.13; O 3.57 0.84 0.64; O -2.66 1.65 -2.06; Si -1.39 -3.56 -0.74; C -2.23 -1.68 2.74; H 0.39 -3.14 -2.37"}}, "cell 4": {"energy_above_the_free_gas_eV": {"r²SCAN+rVV10": -0.19, "rev-vdW-DF2": -0.18, "PBE0-D3(BJ)": -0.16, "r²SCAN": -0.07}, "r²SCAN+rVV10": {"zero-point_energy_above_the_free_gas's_eV": 0.01, "gas's_wavenumbers_per_cm": ["soft", 30, 40, 50, 70, 1640], "gas's_bonds_Å": [1.224], "nearest_contacts_Å": "O···H 2.65, O···H 2.86, O···H 3.01, O···H 3.08, O···H 3.19, O···O 3.32", "gas's_Bader_charge": -0.01, "gas's_share_of_its_free_spin": 1.0, "from_its_centre_to_the_untouched_film's_nearest_atom_Å": 2.9, "film's_largest_move_Å": "H 0.15", "film's_strain_energy_eV": 0.01, "film's_bonds_changed": "none", "gas's_atoms_from_its_centre_Å": "O 0.28 -0.47 -0.28; O -0.28 0.47 0.27", "film's_atoms_within_4_Å_of_that_centre": "H 1.92 -1.91 1.23; H 2.03 1.19 2.06; H -3.03 0.73 -0.48; O -0.93 -2.12 2.33; H 2.65 1.99 -0.89; H 2.30 -0.25 -2.59; H 1.27 3.10 -1.05; H 3.22 -1.69 -0.59; O -0.45 -3.67 0.25; H 0.86 -0.59 -3.55; H 2.54 -0.35 2.77; Si 0.01 -3.34 1.77; C 1.77 -2.83 1.80; H -3.41 -0.64 -1.54; C 2.36 0.70 2.98; C -3.83 0.05 -0.80; C 2.36 3.01 -1.17"}}, "cell 5": {"energy_above_the_free_gas_eV": {"r²SCAN+rVV10": -0.22, "rev-vdW-DF2": -0.2, "PBE0-D3(BJ)": -0.17, "r²SCAN": -0.07}, "r²SCAN+rVV10": {"zero-point_energy_above_the_free_gas's_eV": 0.02, "gas's_wavenumbers_per_cm": ["soft", 40, 50, 70, 70, 1630], "gas's_bonds_Å": [1.225], "nearest_contacts_Å": "O···H 2.77, O···H 2.92, O···H 2.93, O···O 3.12, O···O 3.18, O···O 3.28", "gas's_Bader_charge": -0.01, "gas's_share_of_its_free_spin": 1.0, "from_its_centre_to_the_untouched_film's_nearest_atom_Å": 2.89, "film's_largest_move_Å": "H 0.08", "film's_strain_energy_eV": 0.0, "film's_bonds_changed": "none", "gas's_atoms_from_its_centre_Å": "O -0.48 -0.17 0.34; O 0.48 0.17 -0.34", "film's_atoms_within_4_Å_of_that_centre": "H -2.14 1.00 -1.78; H 2.02 1.01 2.00; H 0.45 2.54 -1.78; O 0.83 -3.00 0.44; H 1.88 -0.57 2.77; O -1.16 -2.92 -1.31; O 0.65 -1.81 -2.82; Si -0.65 -3.54 0.08; C 2.45 0.37 2.78; O -1.69 -3.12 1.25; H -2.26 3.08 0.38; C -2.26 1.69 -2.62; H -0.68 -1.39 3.54; H -1.71 2.62 -2.40"}}}, "run_times": ["r²SCAN+rVV10 relaxation and vibrations of the free gas, in VASP (2 atoms): 442 s on 16 vCPUs (AMD EPYC).", "single points in r²SCAN+rVV10, then rev-vdW-DF2, then r²SCAN, then PBE0-D3(BJ), in VASP, 16 runs (2 to 146 atoms): 340 to 5,076 s each on 16 vCPUs (AMD EPYC, Intel Xeon).", "r²SCAN+rVV10 relaxation of the film alone, in VASP, 5 runs (144 atoms): 348 to 709 s each on 16 vCPUs (AMD EPYC, Intel Xeon).", "the search for sites and paths with the learned potential PET-MAD-S 1.6, 5 runs (146 atoms): 4,374 to 10,008 s each on 16 vCPUs (AMD EPYC, Intel Xeon).", "r²SCAN+rVV10 relaxation of the gas at a site, in VASP, 20 runs (146 atoms): 441 to 4,112 s each on 16 vCPUs (AMD EPYC, Intel Xeon).", "r²SCAN+rVV10 search for the saddle at a top, in VASP, 73 runs (146 atoms): 1,135 to 16,206 s each on 16 vCPUs (AMD EPYC, Intel Xeon).", "r²SCAN+rVV10 relaxations from both sides of the highest top, in VASP, 5 runs (146 atoms): 2,120 to 4,688 s each on 16 vCPUs (AMD EPYC, Intel Xeon).", "single points in r²SCAN+rVV10, in VASP, 10 runs (144 atoms): 270 to 704 s each on 16 vCPUs (AMD EPYC, Intel Xeon).", "r²SCAN+rVV10 vibrations of the gas in the held film, in VASP, 10 runs (146 atoms): 1,397 to 2,403 s each on 16 vCPUs (AMD EPYC, Intel Xeon)."]}